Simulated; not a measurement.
{"formula": "Y2In3Al3", "space_group": "Pmmm", "property": "relaxed structure and formation energy", "method": {"name": "r²SCAN", "program": "dft", "known_error": "On alloys and other crystals with few anions or none in our tests, it missed measured formation enthalpies by 0.05 eV per atom and volumes by 1.5% on average. Its competing phases and elements may have used any of our builds. Put on one zero, their energies agreed within 0.13 meV per atom in nine of ten, but about one magnetic run in fifty ended in another state."}, "notes": ["A learned potential took the relaxation's first steps, and DFT finished it. No distortion of lower symmetry was looked for, except any that an order of spins or orbitals brings, so the crystal may be unstable against one.", "The hull is built from a list of measured and predicted phases of these elements, in the same method. Most of those were relaxed by a learned potential and then loosely by DFT, which in a few left the potential's cell as it was.", "In our tests the cohesive energies of 22 transition metals missed by 0.4 eV per atom on average, and a compound carries its elements' errors in proportion.", "The states at the Fermi level are averaged over about 0.1 eV.", "A label such as In1 counts that element's sites, in the structure's order.", "The formation energy is relative to hcp Y (ferromagnetic in r²SCAN, unlike the real metal; the moments lower that metal by about 40 meV per Y atom), tetragonal In and fcc Al.", "Our list of phases has no other structure of this formula, so none was compared."], "values": {"formation_energy_eV_per_atom": -0.437, "energy_above_hull_meV_per_atom": 61, "cohesive_energy_eV_per_atom": 3.71, "band_gap_eV": 0.0, "states_at_fermi_level_per_eV_per_atom": 0.38, "unenhanced_sommerfeld_coefficient_mJ_per_K2_per_mol_of_atoms": 0.9, "density_g_per_cm3": 5.75, "volume_Å3_per_atom": 21.79, "magnetic_order": "none", "dimensions_of_bonding": 3, "is_polar": false, "nearest_neighbours_Å": {"In–Al": 3.05, "Y–Al": 3.09}, "neighbours": {"Y": "6 Al (2 at 3.09, 2 at 3.10 and 2 at 3.16 Å) and 6 In (4 at 3.15 and 2 at 3.17 Å) [cuboctahedron]", "In1": "4 Al at 3.15 Å, 4 Y at 3.17 Å and 4 In at 3.20 Å [cuboctahedron]", "In2": "6 Al (2 at 3.05, 2 at 3.06 and 2 at 3.21 Å), 4 Y at 3.15 Å and 2 In at 3.20 Å [cuboctahedron]", "Al1": "8 In (4 at 3.15 and 4 at 3.21 Å) and 4 Y at 3.16 Å [cuboctahedron]", "Al2": "4 In at 3.06 Å, 4 Y at 3.09 Å and 4 Al at 3.15 Å [cuboctahedron]", "Al3": "4 In at 3.05 Å, 4 Y at 3.10 Å and 4 Al at 3.15 Å [cuboctahedron]"}, "lowest_mixture_of_other_formulas": [{"formula": "YAl3", "space_group": "P6_3/mmc", "share_of_atoms": 0.5, "formation_energy_eV_per_atom": -0.468, "structure_is_from": "the Materials Project"}, {"formula": "YIn3", "space_group": "Pm-3m", "share_of_atoms": 0.5, "formation_energy_eV_per_atom": -0.528, "structure_is_from": "the Materials Project"}], "energy_above_that_mixture_meV_per_atom": 61}, "structure": {"cell": {"a": 4.438, "b": 4.462, "c": 8.804}, "sites": [["Y", "2q", 0, 0, 0.2561], ["In", "1e", 0, 0.5, 0], ["In", "2t", 0.5, 0.5, 0.262], ["Al", "1b", 0.5, 0, 0], ["Al", "1d", 0.5, 0, 0.5], ["Al", "1g", 0, 0.5, 0.5]], "relaxed_in": "r²SCAN", "before_relaxation": {"source": "a calculated one from the Alexandria database", "space_group": "Pmmm", "cell": {"a": 4.472, "b": 4.498, "c": 8.835}, "sites": [["Y", "2q", 0, 0, 0.257], ["In", "1e", 0, 0.5, 0], ["In", "2t", 0.5, 0.5, 0.2621], ["Al", "1b", 0.5, 0, 0], ["Al", "1d", 0.5, 0, 0.5], ["Al", "1g", 0, 0.5, 0.5]]}}, "notes_on_the_results": {"notes": ["No moments survive from a start with parallel spins."]}, "run_times": {"relaxation_and_ground_state": ["The learned potential PET-MAD, first guess at the structure, which DFT may not use (8 atoms): 18 s on 4 vCPUs (AMD EPYC).", "r²SCAN single point, 4 runs (8 atoms): from 8 s (180 k-points, light settings) to 16 s (540 k-points) on 4 vCPUs (AMD EPYC), summing to 51 s.", "r²SCAN relaxation (8 atoms, 216 k-points, 5 steps): 9 s on 16 vCPUs (AMD EPYC).", "r²SCAN single point with band energies (8 atoms, 280 k-points, bands at 246 k-points): 8 s on 16 vCPUs (AMD EPYC).", "Together these used 9.1 vCPU-minutes."]}}